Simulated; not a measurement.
{"formula": "ScAl7N8", "space_group": "Cm", "property": "electronic permittivity and Born charges", "method": {"name": "HSE06 perturbation theory, with the ions held, on the structure from r²SCAN", "program": "dft", "known_error": "In our tests of HSE06 on 19 crystals without moments, the electronic permittivity was typically 2% from the measured one, and at worst 35% too low."}, "notes": ["Those differ slightly, which adds to the error of any difference between the runs, and can by itself fail a check.", "The indices and the reflectance, at normal incidence, hold well below the gap and above the vibrations, and the polarisability is by Clausius and Mossotti's relation. A single permittivity is a mean over directions, and the single index and the reflectance follow from the mean electronic permittivity. The principal indices are listed lowest first, and the birefringence is their spread.", "Tensors have x along a and y in the plane of a and b, and a Born tensor is that of the atom at its site's listed position, with a row for each direction of the field. An element's sites are numbered in the structure's order.", "The structure's stability wasn't tested in HSE06.", "The remaining notes are on the crystal's structure and ground state.", "The gap in r²SCAN is typically 20 to 30% too narrow, by our tests."], "caution": "Some of these results are doubtful; see the notes after them.", "values": {"electronic_permittivity": 4.39, "refractive_index": 2.1, "principal_refractive_indices": [2.083, 2.083, 2.121], "birefringence": 0.038, "reflectance_below_the_gap": 0.125, "electronic_polarisability_Å3_per_formula_unit": 22.0, "electronic_permittivity_tensor": [[4.5, 0, 0], [0, 4.34, 0], [0, 0, 4.34]], "born_charges_e": [{"site": "Sc", "mean": 2.96, "tensor": [[3.07, 0, -0.01], [0, 2.9, 0], [-0.01, 0, 2.92]]}, {"site": "Al1", "mean": 2.6, "tensor": [[2.69, 0, -0.11], [0, 2.54, 0], [0.01, 0, 2.57]]}, {"site": "Al2", "mean": 2.7, "tensor": [[2.84, 0, 0.01], [0, 2.74, 0], [0.02, 0, 2.51]]}, {"site": "Al3", "mean": 2.61, "tensor": [[2.78, 0, -0.02], [0, 2.54, 0], [0.1, 0, 2.53]]}, {"site": "Al4", "mean": 2.62, "tensor": [[2.62, 0.02, 0], [0.03, 2.57, 0.11], [-0.01, 0.1, 2.67]]}, {"site": "Al5", "mean": 2.62, "tensor": [[2.74, 0.07, 0.07], [0.1, 2.56, 0.01], [-0.05, 0.01, 2.56]]}, {"site": "N1", "mean": -2.69, "tensor": [[-3.02, 0, 0], [0, -2.53, 0], [0.04, 0, -2.52]]}, {"site": "N2", "mean": -2.65, "tensor": [[-2.75, 0, 0.01], [0, -2.61, 0], [0, 0, -2.58]]}, {"site": "N3", "mean": -2.64, "tensor": [[-2.83, 0, -0.03], [0, -2.56, 0], [-0.03, 0, -2.51]]}, {"site": "N4", "mean": -2.7, "tensor": [[-2.67, 0, -0.06], [0, -2.53, 0], [-0.05, 0, -2.9]]}, {"site": "N5", "mean": -2.72, "tensor": [[-2.72, 0.05, 0.01], [0.04, -2.81, -0.18], [0.03, -0.18, -2.64]]}, {"site": "N6", "mean": -2.62, "tensor": [[-2.71, -0.02, 0.02], [-0.07, -2.55, -0.03], [-0.01, -0.02, -2.59]]}]}, "structure": {"cell": {"a": 10.037, "b": 6.321, "c": 7.426, "beta": 132.42}, "sites": [["Sc", "2a", 0, 0, 0], ["Al", "2a", 0.0914, 0, 0.6677], ["Al", "2a", 0.5068, 0, 0.0055], ["Al", "2a", 0.5827, 0, 0.6645], ["Al", "4b", 0.2544, 0.253, 0.5017], ["Al", "4b", 0.3413, 0.2476, 0.1728], ["N", "2a", 0.2063, 0, 1.0004], ["N", "2a", 0.2828, 0, 0.6683], ["N", "2a", 0.7004, 0, 0.0034], ["N", "2a", 0.762, 0, 0.6476], ["N", "4b", 0.0329, 0.2643, 0.1804], ["N", "4b", 0.4455, 0.2523, 0.5033]], "relaxed_in": "r²SCAN", "starting_structure": "an ordered model of a disordered alloy, made by putting other elements into a structure from the Materials Project or the Crystallography Open Database and relaxing it with the learned potential PET-OMat"}, "ground_state": {"method": "r²SCAN", "program": "dft", "energy_above_hull_meV_per_atom": 84, "magnetic_order": "none"}, "notes_on_the_results": {"notes": ["The field's k-mesh was a little too coarse. So HSE06's response is corrected by two thirds of the change that r²SCAN shows from that mesh to a converged one, since HSE06's electronic permittivity changed by about that share in our tests. Uncorrected, the mean electronic permittivity is 4.34."]}, "run_times": {"this_property": ["HSE06 single point (16 atoms, 16 k-points): 14 s on 16 vCPUs (Intel Xeon).", "HSE06 DFPT permittivity and Born charges with their ground state (16 atoms, 16 k-points): 3.7 min on 16 vCPUs (AMD EPYC).", "r²SCAN DFPT permittivity and Born charges with their ground state (16 atoms, 16 k-points): 40 s on 4 vCPUs (AMD EPYC).", "r²SCAN DFPT permittivity and Born charges with their ground state (16 atoms, 63 k-points, 63-point k-mesh for the density and further k-points of its own for the field's response): 28 s on 4 vCPUs (Intel Xeon 6975P-C).", "Together these used 67 vCPU-minutes."]}}